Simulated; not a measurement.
{"formula": "CaNiAl3", "space_group": "I4mm", "property": "optical response and colour of a metal", "method": {"name": "r²SCAN", "program": "dft", "known_error": "In our tests on 21 metals, its reflectance near 633 nm missed the measured one by 4 percentage points in the median, but by 19 to 28 in copper, TiN and AuAl₂, and in an earlier test by 38 in VN."}, "notes": ["The spectrum is that of independent particles, without local fields or spin–orbit coupling. The free electrons' damping isn't calculated, but taken as 0.1 eV. The transitions between bands are smeared by 0.1 eV, and their lifetimes, which would smooth peaks and dips, are left out.", "A reflectance is a flat surface's at normal incidence, and the colour is that of its mirror reflection in daylight. They and ε are means over polarisations. The film is free-standing and has that mean ε, and the sunlight is AM1.5G. The sphere is far smaller than the wavelength, and a value for a range is a mean over photon energy. The dip is the lowest clear local minimum from 390 to 750 nm, and its place is only rough.", "The lowest plasmon is taken as the first energy at which ε₁ rises through zero with an ε₂ under 2, or under 5 if that zero is sharp. The strongest peak of energy loss can lie far higher. Over 8 eV ε₁ often grazes zero, so the plasmon can be many eV wide, and another zero could have counted. Its energy hasn't been tested against measurement."], "structure": {"cell": {"a": 4.164, "c": 10.623}, "sites": [["Ca", "2a", 0, 0, 0], ["Ni", "2a", 0, 0, 0.3747], ["Al", "2a", 0, 0, 0.5964], ["Al", "4b", 0, 0.5, 0.2618]], "relaxed_in": "r²SCAN", "starting_structure": "a calculated one from the Alexandria database"}, "values": {"unscreened_plasma_energy_of_free_electrons_eV": 5.85, "polarisation_of_plasmon_and_onset": "none, as they are those of the mean ε", "lowest_plasmon_eV": 13.93, "interband_onset_eV": null, "reflectance_percent": {"450 nm": 54, "550 nm": 49, "633 nm": 65, "650 nm": 66}, "permittivity_at_633_nm": {"ε1": -9.1, "ε2": 13}, "dip_in_reflectance": {"wavelength_nm": 540, "reflectance_percent": 49}, "interband_ε2": {"0.5 eV": 55, "0.75 eV": 42, "1 eV": 35, "1.25 eV": 24, "1.5 eV": 17, "2 eV": 12, "3 eV": 14, "5 eV": 6.0}, "plasmonic_quality_−ε1/ε2_at_633_nm": 0.68, "colour_CIELAB": {"L*": 78, "a*": 9, "b*": 0, "C*": 9}, "sunlight_absorbed_by_an_opaque_piece_percent": 34, "daylight_through_a_10_nm_film_percent": 33, "width_of_hyperbolic_range_eV": 0.0, "absorption_of_a_small_sphere_in_water_um2_per_um3": {"400 to 700 nm": 19, "700 to 1350 nm": 4.8}, "mean_interband_ε2_from_800_to_2500_nm": 33}, "ground_state": {"method": "r²SCAN", "program": "dft", "energy_above_hull_meV_per_atom": 106, "magnetic_order": "none"}, "notes_on_the_results": {"notes": ["The free electrons' plasma energy is 5.85 eV (5.8 across c and 5.9 along c). With the transitions between bands, the lowest plasmon lies at 13.93 eV, where the mean ε₁ rises through zero and ε₂, with the free electrons' part, is 0.37.", "Up to 8 eV, the mean ε₂ of the transitions between bands has a local peak of 15 at 2.6 eV. It is already over 1 at 0.3 eV, the lowest energy that is looked at, so no onset is given. A clear window, in which it stays under 1 just above the plasmon, is looked for only where the plasmon lies under 5 eV.", "At 633 nm, depending on the polarisation, it reflects 63% across c and 68% along c, a contrast of 5 points.", "Between 0.5 and 5 eV, a small sphere of it in water absorbs with its most prominent peak at 2.18 eV, where its cross-section for each volume is 22 μm² per μm³ and ε is −3.9 + 8.2i for the polarisation that absorbs most. By 5 eV that cross-section has risen further, to 89. The sphere's plasmon needs ε₁ near −3.5 and a small ε₂.", "From 2.38 eV to 2.47 eV, ε₁ is negative for one polarisation and positive for another. But to count as hyperbolic it has to be larger in size than ε₂ in both, and no such range is 0.05 eV wide. Within that stretch it comes nearest at 2.44 eV, where ε is −2.4 + 15i across c and 0.23 + 12i along c.", "The remaining notes are on the crystal's structure and ground state.", "Another structure of this formula, one from Alexandria in space group Pnma, lies 89 meV per atom below the crystal."]}, "run_times": {"this_property": ["r²SCAN single point with independent-particle optics (5 atoms, 800 k-points, 400-point k-mesh for the optics, 58 bands, k·p interpolation between the k-points): 48 s on 4 vCPUs (Intel Xeon)."]}}